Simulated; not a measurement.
{"formula": "MoO3", "space_group": "P2_1/m", "property": "point defect", "of": {"defect": "Ta on Mo's site"}, "method": {"name": "HSE06 supercell at one k-point, with the atoms relaxed from where r²SCAN+rVV10 left them after a search in PBEsol, and corrected for its size, with r²SCAN+rVV10's changes of energy in a larger supercell of 144 atoms", "program": "VASP 6.6.1, with our DFT code for the band gap and the permittivities, and pydefect 0.10.1 for the correction", "known_error": "Only two deep acceptors' levels were checked, which were 0.06 and 0.13 eV deeper than measured; those tests had no larger supercell and no relaxation in the hybrid."}, "notes": ["Charges from +3 to −1 were calculated, in a supercell of 72 atoms whose images lie 9.6 Å apart. There, at one mean-value k-point, away from Γ, VASP relaxed 24 defect structures with PBEsol, and then, with r²SCAN+rVV10, the best at each charge that the defect held. A relaxation stops, often at its first step in the second functional, once it is predicted to gain under 4 meV more in the first or 8 meV in the second, and that gain is counted. One that runs out of steps may have up to 50 meV left. The size correction (after Kumagai and Oba) uses a static permittivity of 6 to 29 by axis.", "The remaining notes are on the crystal's structure and ground state.", "The gap in r²SCAN+rVV10 is typically 20 to 30% too narrow, by our tests."], "caution": "Some of these results are doubtful; see the notes after them.", "values": {"stable_charges": null, "transition_levels": null}, "structure": {"cell": {"a": 3.906, "b": 3.677, "c": 7.076, "beta": 103.56}, "sites": [["Mo", "2e", 0.1672, 0.25, 0.2102], ["O", "2e", 0.2275, 0.25, 0.4517], ["O", "2e", 0.5961, 0.25, 0.1778], ["O", "2e", 0.9438, 0.25, 0.8674]], "relaxed_in": "r²SCAN+rVV10", "starting_structure": "a calculated one from the Materials Project"}, "ground_state": {"method": "r²SCAN+rVV10", "program": "our DFT code", "energy_above_hull_meV_per_atom": 24, "magnetic_order": "none"}, "notes_on_the_results": {"notes": ["VASP then relaxed the perfect cell and five of the defect's structures in HSE06, on the same lattice but without dispersion forces. The perfect cell's atoms moved by up to 0.05 Å, which gained 0.55 eV, and the defect's structures were given the same moves beforehand. The valence-band top is the perfect cell's highest level, moved by r²SCAN's step from its k-point to the true top. The gap of 3.54 eV is HSE06's by our DFT code on r²SCAN's structure, plus the 0.26 eV by which relaxing widened it at the cell's k-point.", "With r²SCAN+rVV10, VASP also relaxed the states that are stable or nearly so in a larger supercell, of 144 atoms whose images lie 12.2 Å apart, and corrected them likewise. That changed their energies by −0.25 eV at +3, −0.24 eV at +2, +0.03 eV at +1, +0.02 eV at 0 and 0.00 eV at −1. HSE06 wasn't run in that cell, and its energies at those charges are given the same changes.", "Its levels in HSE06 aren't settled, since not every run finished soundly.", "Counting from the valence-band top, the study from r²SCAN+rVV10's energies, in HSE06's gap of 3.28 eV on r²SCAN's structure, has (+2/0) at 1.26 eV; (0/−1) at 1.42 eV.", "These further numbers aren't settled. By HSE06's own states, at +2, +1, 0 and −1, (+2/0) lies 1.50 eV above the valence-band top, and (0/−1) lies 1.58 eV above the valence-band top.", "The remaining notes are on the crystal's structure and ground state.", "The crystal lies 24 meV per atom above another structure of this formula, in space group P2_1/c."]}, "run_times": {"this_property": ["Our DFT code, r²SCAN single point, 2 runs (8 atoms): 6 s (90 k-points) and 10 s (384 k-points) on 4 vCPUs (AMD EPYC).", "Our DFT code, r²SCAN single point with band energies, 4 runs (8 atoms): from 7 s (90 k-points, bands at 32 k-points) to 10 s (192 k-points, bands at 4 k-points) on 4 vCPUs (AMD EPYC), summing to 33 s.", "Our DFT code, HSE06 single point with band energies (8 atoms, 90 k-points, bands at 7 k-points): 35 s on 16 vCPUs (AMD EPYC).", "Our DFT code, r²SCAN DFPT Γ-point phonons, permittivity and Born charges with their ground state (8 atoms, 90 k-points, further k-points of its own for the field's response): 23 s on 4 vCPUs (Intel Xeon 6975P-C).", "pydefect, finite-size charge corrections, 32 runs: 2 to 3 s each on 4 vCPUs (AMD EPYC), summing to 74 s.", "Its runs, timed or not, include those on the perfect crystal, and the semilocal search for the defect's structures."]}}